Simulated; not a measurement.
{"material": "amorphous SiO₂/largely crystalline HfO₂ with an oxide layer of 75% Li and 25% Dy", "family": "dipole layers between amorphous silica and largely crystalline hafnia", "design": {"dopant": "Li", "codopant": "Dy", "share": 25}, "added_cations_1e14_per_cm2": {"Dy": 1.81, "Li": 5.44}, "method": "Learned potentials made this structure. NEP89 quenched the two films, and PET-MAD relaxed them, and then, with every mass set to 25 u, melted the middle of the stack at 5000 K, held it at 3200 K for 4.5 ps, cooled it to 1400 K in 9 ps and then to 100 K, and relaxed it. r²SCAN in our DFT code at 500 eV (PAW, Γ point, dipole correction) then relaxed it for up to 12 steps, towards 0.12 eV/Å. Atoms tagged 0 stayed where the potentials put them, and those tagged 2 moved as one body. The undoped stacks' and crystalline oxides' values were calculated beforehand in our DFT code, with the same PAW files. A threshold shift is the vacuum step of a blank, which is the same stack with a layer of HfO₂, less this stack's. The learned potential is poor for open 4f shells, so it melted Y in place of Dy, and only the DFT relaxation tells the two apart. There Dy is trivalent, with its 4f electrons held in the core, so their levels are left out of the gap.", "check_against_measurements": "This method missed its check: for six elements, differences between mean shifts were 0.32 V off, where 0.25 was allowed and predicting no change gives 0.44. That supports a large change's direction, and not its size. The other quantities are unchecked. Measured with Dy alone, in other stacks: about −0.25 V from a 1 nm cap, of which an unknown share reached the interface (Van Elshocht et al., Journal of Vacuum Science and Technology B 27, 209, 2009). No measured shift was compared for Li.", "limits": "There is no silicon channel, gate metal or fixed charge, and the layer was put at the interface by hand. The potentials have no explicit long-range electrostatics. PET-MAD's energies favour large dipoles more than r²SCAN's do, so it probably exaggerates differences between layers. The slab's free faces can set its gap. The melt's height is fixed by an assumed volume for each oxide, which the added thickness mostly repeats.", "note": "This is one small glass. Its step scatters from glass to glass by 0.6 to 1.2 V, depending on the layer, so only the mean of many is a prediction. A state's shares are as our DFT code divides it among the atoms, and another division would give other shares.", "caution": "Some of these results are doubtful; see the notes after them.", "zero_of_the_shifts": "The blank only adds HfO₂ to HfO₂, which should shift nothing, yet its vacuum step lies 0.26 ± 0.05 V from that of the stack with no layer, for an unknown cause. So the zero of these shifts is unsure by about that much, and those from the blank were mostly more negative than the measured ones.", "threshold_shift_of_all_cells_V": {"mean": -0.707, "standard_error": 0.075, "cells": 128, "mean_from_the_stack_with_no_layer": -0.443}, "r2SCAN": {"vacuum_step_hafnia_less_silica_eV": -1.0, "slab_gap_eV": 4.357, "highest_filled_state_shares": {"O": 0.95, "Si": 0.01, "Hf": 0.02, "Li": 0.01, "Dy": 0.0}, "lowest_empty_state_shares": {"O": 0.39, "Si": 0.0, "Hf": 0.61, "Li": 0.0, "Dy": 0.0}, "threshold_shift_V": -0.289, "largest_force_left_eV_per_angstrom": 0.063, "dopants": {"Dy": {"effective_coordination_number": 4.75, "oxygen_bond_angstrom": 2.242, "share_of_its_oxygens_on_Si": 0.33, "share_of_its_oxygens_on_Hf": 0.78}, "Li": {"effective_coordination_number": 3.21, "oxygen_bond_angstrom": 1.951, "share_of_its_oxygens_on_Si": 0.42, "share_of_its_oxygens_on_Hf": 0.79}}, "Si_O_Si_bridges": 42, "oxygens_on_one_Si": 12, "O_O_bonds": 0}, "structure_from_the_learned_potentials": {"cell_angstrom": [10.5, 10.5, 28.0], "elements": "O O O Si O Si Si Si Si O O O Si O O Si O O Si O Si O O Si O Si O Si O Si O O O O O Si O O Si O Si O O O O O O Si O O O O O O O Si O Si Si Si Si O Si O O O O O Si O O O O Hf O Hf Hf O O O O O O O O O Hf Hf O O O Hf O Hf O O O O Hf O Hf O O O Hf O Hf Hf O O O O Hf Hf Hf O Hf Hf O Hf O O O Hf Hf Hf O O O Hf O Hf O O O O O O O O Hf O O O O Li O Dy Dy Li O O Li O Li Li O Li", "tags": "10100111100101111100001100001000111111010101001000010001111010110101010022122122122221112121112222212211211121221221111211112212122111212111122211111111111111", "positions_angstrom": [[2.845, 5.473, 10.176], [8.64, 5.703, 7.61], [1.847, 9.681, 9.198], [5.654, 4.928, 6.8], [6.681, 10.021, 8.909], [5.51, 0.611, 8.977], [3.448, 6.596, 11.168], [1.03, 7.573, 12.993], [1.621, 4.812, 9.347], [6.353, 4.644, 8.246], [8.553, 8.902, 7.492], [1.893, 2.569, 12.42], [1.719, 0.686, 8.591], [4.729, 2.753, 14.084], [0.823, 5.919, 16.619], [5.211, 4.883, 12.611], [4.282, 10.026, 8.893], [7.779, 1.672, 11.468], [2.967, 1.622, 6.022], [2.766, 3.223, 5.711], [8.082, 9.222, 8.989], [2.188, 3.916, 8.08], [9.024, 10.416, 9.689], [1.055, 2.44, 11.08], [8.873, 7.211, 5.463], [7.969, 4.474, 8.457], [9.904, 9.843, 5.451], [2.728, 4.519, 6.664], [5.006, 6.225, 11.582], [0.227, 0.651, 5.992], [0.451, 7.987, 6.832], [4.494, 1.259, 5.528], [7.833, 7.327, 12.513], [8.83, 9.825, 12.176], [7.869, 3.87, 9.985], [3.184, 8.794, 9.059], [1.756, 1.655, 9.853], [9.032, 5.297, 15.441], [8.563, 2.838, 6.069], [3.344, 4.86, 15.424], [8.208, 5.837, 6.039], [5.681, 1.75, 10.153], [2.876, 1.287, 7.616], [2.944, 1.306, 15.141], [8.455, 3.114, 7.683], [5.592, 3.574, 5.935], [1.291, 8.926, 13.883], [9.53, 8.482, 6.278], [0.432, 0.506, 7.607], [6.58, 5.996, 5.992], [1.726, 0.815, 5.33], [0.363, 6.559, 14.064], [4.114, 5.325, 6.926], [0.811, 6.047, 8.618], [7.326, 1.817, 5.654], [8.976, 0.63, 11.157], [5.128, 0.06, 14.611], [4.637, 1.515, 15.052], [8.838, 8.219, 11.702], [1.43, 6.865, 7.366], [6.823, 2.788, 10.787], [1.761, 5.754, 6.215], [0.157, 5.402, 15.207], [0.722, 3.906, 10.353], [8.563, 4.352, 5.383], [10.271, 1.52, 11.456], [5.712, 1.647, 7.767], [3.707, 7.99, 10.35], [5.797, 2.002, 6.196], [8.184, 8.049, 10.123], [2.737, 7.598, 7.997], [9.898, 2.016, 5.688], [8.139, 2.94, 20.857], [9.612, 9.939, 22.242], [6.375, 8.189, 18.842], [9.614, 2.94, 22.242], [1.775, 8.189, 21.138], [8.895, 6.75, 17.912], [0.408, 4.688, 22.609], [2.888, 6.439, 20.854], [2.395, 7.026, 12.333], [5.609, 6.441, 20.66], [8.467, 1.191, 22.67], [3.216, 4.69, 22.668], [8.136, 6.443, 20.858], [1.409, 10.184, 16.742], [5.525, 2.899, 18.472], [0.291, 6.267, 18.538], [0.407, 8.19, 22.612], [7.031, 3.053, 17.044], [5.608, 9.94, 20.661], [5.497, 10.168, 18.509], [1.302, 8.142, 18.927], [4.784, 6.158, 15.488], [0.362, 2.939, 20.654], [5.656, 1.189, 22.617], [2.89, 2.94, 20.853], [8.468, 8.192, 22.67], [4.362, 2.938, 22.244], [6.842, 1.232, 18.996], [7.025, 1.191, 21.146], [3.215, 1.19, 22.667], [10.415, 7.814, 11.814], [9.606, 1.148, 18.546], [7.027, 4.69, 21.144], [6.529, 6.213, 16.795], [5.375, 6.183, 18.575], [0.349, 9.992, 18.475], [0.359, 9.938, 20.655], [1.559, 4.736, 19.043], [0.36, 6.44, 20.655], [8.468, 4.692, 22.669], [7.712, 8.152, 17.095], [7.023, 8.191, 21.147], [1.777, 4.688, 21.138], [4.238, 1.311, 18.933], [8.252, 4.72, 17.291], [2.739, 3.442, 14.048], [9.44, 9.243, 17.262], [4.359, 9.939, 22.245], [3.92, 9.749, 17.302], [3.628, 4.622, 12.733], [4.522, 7.869, 14.637], [2.865, 1.197, 17.369], [1.776, 1.19, 21.138], [9.612, 6.44, 22.241], [4.023, 6.907, 17.334], [5.657, 4.689, 22.614], [9.511, 3.063, 16.901], [4.36, 6.438, 22.244], [5.611, 2.939, 20.66], [8.193, 1.35, 17.134], [0.784, 4.017, 14.643], [9.037, 0.936, 15.369], [3.214, 8.19, 22.666], [4.348, 4.471, 18.318], [0.407, 1.19, 22.609], [8.014, 8.302, 15.157], [1.575, 1.105, 19.027], [6.907, 10.104, 17.058], [0.338, 2.969, 18.484], [2.887, 9.94, 20.854], [8.136, 9.941, 20.857], [5.655, 8.19, 22.619], [9.58, 4.591, 18.812], [7.865, 6.441, 14.165], [1.835, 2.871, 17.164], [9.858, 9.546, 15.071], [3.201, 9.471, 15.065], [10.029, 2.63, 15.129], [4.82, 1.869, 16.653], [6.081, 3.786, 11.8], [6.245, 9.045, 14.367], [5.954, 5.42, 13.946], [6.615, 7.043, 11.158], [2.675, 4.669, 17.271], [6.83, 4.701, 19.008], [2.895, 8.234, 17.859]]}, "structure_after_r2SCAN": {"cell_angstrom": [10.5, 10.5, 28.0], "elements": "O O O Si O Si Si Si Si O O O Si O O Si O O Si O Si O O Si O Si O Si O Si O O O O O Si O O Si O Si O O O O O O Si O O O O O O O Si O Si Si Si Si O Si O O O O O Si O O O O Hf O Hf Hf O O O O O O O O O Hf Hf O O O Hf O Hf O O O O Hf O Hf O O O Hf O Hf Hf O O O O Hf Hf Hf O Hf Hf O Hf O O O Hf Hf Hf O O O Hf O Hf O O O O O O O O Hf O O O O Li O Dy Dy Li O O Li O Li Li O Li", "tags": "10100111100101111100001100001000111111010101001000010001111010110101010022122122122221112121112222212211211121221221111211112212122111212111122211111111111111", "positions_angstrom": [[2.844, 5.442, 10.142], [8.64, 5.703, 7.61], [1.85, 9.686, 9.211], [5.654, 4.928, 6.8], [6.681, 10.021, 8.909], [5.5, 0.598, 8.968], [3.426, 6.551, 11.152], [0.951, 7.453, 12.906], [1.604, 4.799, 9.337], [6.353, 4.644, 8.246], [8.553, 8.902, 7.492], [1.871, 2.518, 12.358], [1.719, 0.686, 8.591], [4.674, 2.656, 14.019], [0.716, 5.781, 16.484], [5.161, 4.806, 12.572], [4.282, 10.001, 8.882], [7.756, 1.609, 11.444], [2.967, 1.622, 6.022], [2.766, 3.223, 5.711], [8.082, 9.222, 8.989], [2.188, 3.916, 8.08], [9.035, 10.394, 9.675], [1.01, 2.433, 11.043], [8.873, 7.211, 5.463], [7.969, 4.474, 8.457], [9.904, 9.843, 5.451], [2.728, 4.519, 6.664], [4.977, 6.163, 11.556], [0.227, 0.651, 5.992], [0.451, 7.987, 6.832], [4.494, 1.259, 5.528], [7.82, 7.245, 12.444], [8.839, 9.747, 12.137], [7.865, 3.842, 9.979], [3.176, 8.782, 9.07], [1.736, 1.664, 9.831], [8.93, 5.126, 15.323], [8.563, 2.838, 6.069], [3.223, 4.766, 15.35], [8.208, 5.837, 6.039], [5.658, 1.727, 10.146], [2.876, 1.287, 7.616], [2.86, 1.177, 15.014], [8.455, 3.114, 7.683], [5.592, 3.574, 5.935], [1.182, 8.8, 13.798], [9.53, 8.482, 6.278], [0.432, 0.506, 7.607], [6.58, 5.996, 5.992], [1.726, 0.815, 5.33], [0.245, 6.423, 13.938], [4.114, 5.325, 6.926], [0.811, 6.047, 8.618], [7.326, 1.817, 5.654], [8.967, 0.58, 11.151], [5.03, -0.067, 14.446], [4.553, 1.376, 14.928], [8.82, 8.145, 11.639], [1.43, 6.865, 7.366], [6.819, 2.749, 10.768], [1.761, 5.754, 6.215], [0.048, 5.255, 15.08], [0.684, 3.903, 10.333], [8.563, 4.352, 5.383], [10.24, 1.502, 11.425], [5.712, 1.647, 7.767], [3.673, 7.969, 10.366], [5.797, 2.002, 6.196], [8.154, 8.017, 10.076], [2.737, 7.598, 7.997], [9.898, 2.016, 5.688], [8.007, 2.718, 20.729], [9.481, 9.718, 22.114], [6.276, 7.988, 18.735], [9.482, 2.718, 22.114], [1.643, 7.967, 21.01], [8.794, 6.533, 17.798], [0.276, 4.466, 22.481], [2.756, 6.217, 20.726], [2.354, 6.939, 12.309], [5.477, 6.219, 20.532], [8.335, 0.969, 22.542], [3.084, 4.468, 22.54], [8.005, 6.221, 20.73], [1.295, 9.979, 16.601], [5.419, 2.693, 18.345], [0.184, 6.065, 18.417], [0.276, 7.968, 22.484], [6.926, 2.848, 16.917], [5.476, 9.718, 20.533], [5.386, 9.96, 18.369], [1.198, 7.934, 18.802], [4.68, 6.046, 15.415], [0.23, 2.717, 20.526], [5.524, 0.967, 22.489], [2.758, 2.718, 20.725], [8.336, 7.97, 22.542], [4.23, 2.716, 22.116], [6.733, 1.018, 18.862], [6.894, 0.969, 21.018], [3.083, 0.968, 22.539], [10.389, 7.706, 11.687], [9.509, 0.939, 18.407], [6.895, 4.469, 21.016], [6.425, 6.025, 16.694], [5.271, 5.971, 18.467], [0.255, 9.782, 18.349], [0.227, 9.716, 20.527], [1.443, 4.526, 18.908], [0.228, 6.218, 20.527], [8.337, 4.47, 22.541], [7.606, 7.936, 16.994], [6.892, 7.969, 21.019], [1.646, 4.466, 21.01], [4.128, 1.096, 18.805], [8.148, 4.515, 17.169], [2.682, 3.339, 14.0], [9.327, 9.025, 17.182], [4.227, 9.717, 22.117], [3.813, 9.57, 17.134], [3.583, 4.54, 12.683], [4.447, 7.749, 14.56], [2.758, 1.004, 17.246], [1.644, 0.968, 21.01], [9.481, 6.218, 22.113], [3.934, 6.754, 17.26], [5.525, 4.467, 22.486], [9.402, 2.862, 16.77], [4.228, 6.216, 22.116], [5.48, 2.717, 20.532], [8.085, 1.149, 17.013], [0.689, 3.876, 14.527], [8.952, 0.728, 15.263], [3.083, 7.968, 22.538], [4.247, 4.268, 18.188], [0.276, 0.969, 22.481], [7.912, 8.111, 15.072], [1.474, 0.894, 18.895], [6.795, 9.893, 16.922], [0.228, 2.76, 18.349], [2.755, 9.718, 20.726], [8.004, 9.719, 20.729], [5.524, 7.968, 22.491], [9.476, 4.38, 18.681], [7.763, 6.286, 14.068], [1.728, 2.678, 17.028], [9.768, 9.338, 15.007], [3.103, 9.346, 14.919], [9.941, 2.444, 15.009], [4.723, 1.68, 16.543], [6.07, 3.737, 11.776], [6.161, 8.924, 14.33], [5.903, 5.328, 13.908], [6.587, 6.975, 11.118], [2.562, 4.471, 17.183], [6.723, 4.483, 18.885], [2.759, 8.062, 17.69]]}, "notes_on_the_results": {"known_limit": "Where our DFT code holds a lanthanide's 4f shell in the core, it uses pslibrary's PAW files with an added f projector. That projector was set by agreement with VASP, so a repeat in VASP isn't wholly independent. "}, "run_times": ["melt and quench of 2 cells with the learned potential PET-MAD, 64 runs (158 atoms): 2,567 to 4,824 s each on 4 vCPUs (AMD EPYC, Intel Xeon).", "r²SCAN relaxation in our DFT code, 128 runs (158 atoms): 110 to 700 s each on 16 vCPUs (AMD EPYC, Intel Xeon).", "HSE06 single point in our DFT code, 4 runs (158 atoms): 462 to 659 s each on 16 vCPUs (AMD EPYC)."]}